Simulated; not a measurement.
{"material": "amorphous SiO₂/largely crystalline HfO₂ with an oxide layer of 50% Mg and 50% Nb", "family": "dipole layers between amorphous silica and largely crystalline hafnia", "design": {"dopant": "Nb", "codopant": "Mg", "share": 50}, "added_cations_1e14_per_cm2": {"Mg": 3.63, "Nb": 3.63}, "method": "Learned potentials made this structure. NEP89 quenched the two films, and PET-MAD relaxed them, and then, with every mass set to 25 u, melted the middle of the stack at 5000 K, held it at 3200 K for 4.5 ps, cooled it to 1400 K in 9 ps and then to 100 K, and relaxed it. r²SCAN at 500 eV (PAW, Γ point, dipole correction) then relaxed it for up to 12 steps, towards 0.12 eV/Å. Atoms tagged 0 stayed where the potentials put them, and those tagged 2 moved as one body. The undoped stacks' and crystalline oxides' values were calculated beforehand in the DFT code, with the same PAW files. A threshold shift is the vacuum step of a blank, which is the same stack with a layer of HfO₂, less this stack's.", "check_against_measurements": "This method missed its check: for six elements, differences between mean shifts were 0.32 V off, where 0.25 was allowed and predicting no change gives 0.44. That supports a large change's direction, and not its size. The other quantities are unchecked. No measured shift was compared for Nb.", "limits": "There is no silicon channel, gate metal or fixed charge, and the layer was put at the interface by hand. The potentials have no explicit long-range electrostatics. PET-MAD's energies favour large dipoles more than r²SCAN's do, so it probably exaggerates differences between layers. The slab's free faces can set its gap. The melt's height is fixed by an assumed volume for each oxide, which the added thickness mostly repeats.", "note": "This is one small glass. Its step scatters from glass to glass by 0.6 to 1.2 V, depending on the layer, so only the mean of many is a prediction. A state's shares are as the DFT code divides it among the atoms, and another division would give other shares.", "zero_of_the_shifts": "The blank only adds HfO₂ to HfO₂, which should shift nothing, yet its vacuum step lies 0.26 ± 0.05 V from that of the stack with no layer, for an unknown cause. So the zero of these shifts is unsure by about that much, and those from the blank were mostly more negative than the measured ones. This layer's mean shift is negative from the blank and positive from the stack with no layer, so the calculation doesn't show which way it moves a threshold.", "threshold_shift_of_all_cells_V": {"mean": -0.062, "standard_error": 0.082, "cells": 128, "mean_from_the_stack_with_no_layer": 0.203}, "r2SCAN": {"vacuum_step_hafnia_less_silica_eV": -1.392, "slab_gap_eV": 3.821, "highest_filled_state_shares": {"O": 0.94, "Si": 0.04, "Hf": 0.0, "Mg": 0.01, "Nb": 0.0}, "lowest_empty_state_shares": {"O": 0.33, "Si": 0.02, "Hf": 0.04, "Mg": 0.01, "Nb": 0.61}, "threshold_shift_V": -0.463, "largest_force_left_eV_per_angstrom": 0.102, "dopants": {"Mg": {"effective_coordination_number": 4.28, "oxygen_bond_angstrom": 2.007, "share_of_its_oxygens_on_Si": 0.44, "share_of_its_oxygens_on_Hf": 0.56}, "Nb": {"effective_coordination_number": 4.41, "oxygen_bond_angstrom": 1.899, "share_of_its_oxygens_on_Si": 0.28, "share_of_its_oxygens_on_Hf": 0.5}}, "Si_O_Si_bridges": 42, "oxygens_on_one_Si": 12, "O_O_bonds": 0}, "structure_from_the_learned_potentials": {"cell_angstrom": [10.5, 10.5, 29.0], "elements": "O O O O O O O O O O Si O O Si O Si O Si Si Si O O Si O Si Si O O O O O O O O O Si Si Si Si O O O O Si Si Si Si O O O O O O Si O Si Si Si O Si Si O O O Si O O O O O O O Hf O O Hf O O O Hf Hf O Hf O Hf Hf Hf Hf O Hf O O Hf O O O Hf Hf Hf O O O O O O O O O O O O Hf Hf O Hf Hf O O O Hf O O Hf O O O O O Hf O O O O O O Hf O O Hf O O O O Hf O Mg Mg O O O Mg O Nb O Mg O O O O O O Nb Nb O O Nb", "tags": "0000001010011001100101110011100000010111111100110101001010111010101111111112112222111122112121221122222111122212112212111111212121221221221122221111111111111111111111", "positions_angstrom": [[5.554, 1.892, 6.282], [6.562, 4.452, 5.773], [10.26, 9.547, 7.719], [0.335, 1.472, 8.838], [4.855, 10.169, 7.646], [3.696, 0.195, 5.305], [9.87, 4.095, 11.841], [0.95, 10.071, 5.392], [1.596, 9.419, 12.755], [6.982, 8.707, 7.747], [5.445, 3.518, 6.576], [2.178, 2.165, 15.93], [4.788, 2.324, 16.372], [2.313, 3.588, 6.209], [0.058, 5.784, 7.984], [3.434, 7.391, 9.64], [1.808, 4.83, 12.357], [0.138, 5.9, 6.37], [1.889, 1.726, 8.441], [3.58, 1.318, 15.917], [4.656, 7.613, 8.551], [2.018, 7.084, 8.882], [0.07, 5.899, 15.267], [8.103, 3.933, 9.742], [2.177, 0.62, 5.765], [10.296, 10.442, 9.047], [4.579, 1.084, 11.801], [1.904, 1.337, 11.821], [9.957, 0.385, 12.194], [8.821, 9.131, 5.688], [3.919, 3.954, 6.118], [5.776, 3.847, 8.166], [0.394, 7.495, 6.02], [2.238, 0.575, 7.374], [6.264, 9.827, 5.506], [6.429, 9.005, 11.52], [7.304, 8.705, 6.133], [3.316, 1.791, 11.122], [0.922, 5.981, 9.329], [0.849, 7.224, 15.787], [8.843, 0.157, 9.803], [6.16, 5.6, 10.112], [3.393, 8.656, 10.555], [2.756, 4.713, 10.984], [7.601, 5.665, 6.216], [6.919, 4.729, 8.97], [8.602, 0.638, 11.353], [5.312, 9.189, 12.704], [7.612, 5.646, 7.838], [3.591, 6.032, 10.6], [9.173, 5.46, 5.769], [10.491, 6.074, 13.598], [2.057, 3.175, 7.757], [10.387, 9.056, 6.176], [0.794, 9.877, 10.217], [5.102, 0.3, 6.162], [6.444, 5.994, 11.669], [5.566, 8.991, 8.512], [1.647, 4.588, 9.8], [0.968, 10.479, 11.741], [8.37, 3.736, 11.338], [7.103, 7.134, 5.679], [7.079, 7.519, 11.612], [1.957, 2.213, 5.343], [0.268, 5.406, 12.134], [1.336, 4.87, 5.859], [5.995, 9.396, 10.023], [7.458, 4.811, 12.16], [3.607, 3.395, 11.28], [0.189, 6.37, 10.794], [3.037, 1.553, 9.556], [7.413, 10.231, 12.034], [4.77, 3.138, 18.461], [0.155, 2.033, 14.519], [8.257, 7.123, 20.051], [1.332, 7.266, 22.162], [7.213, 6.739, 17.722], [8.239, 4.654, 19.467], [8.332, 5.901, 23.638], [10.082, 4.601, 23.267], [4.834, 2.017, 22.165], [4.834, 5.898, 23.634], [1.534, 3.48, 17.478], [8.549, 1.819, 19.926], [8.305, 8.417, 18.419], [9.956, 5.832, 19.607], [6.58, 9.85, 23.264], [6.585, 4.605, 23.265], [10.442, 1.854, 17.647], [6.46, 0.34, 19.52], [6.58, 8.377, 21.872], [1.199, 1.675, 20.134], [1.331, 2.015, 22.167], [2.955, 2.162, 18.331], [1.331, 8.706, 23.687], [8.33, 0.648, 23.642], [4.645, 8.837, 17.379], [10.07, 0.522, 19.527], [10.08, 9.852, 23.265], [3.083, 3.127, 21.881], [10.082, 3.127, 21.879], [8.329, 8.707, 23.684], [4.835, 3.458, 23.692], [4.953, 7.14, 19.912], [9.784, 9.726, 17.842], [1.361, 6.682, 20.041], [4.785, 4.595, 19.883], [4.828, 0.648, 23.637], [10.082, 8.377, 21.875], [3.082, 8.378, 21.875], [3.426, 4.76, 14.734], [8.331, 7.265, 22.16], [3.248, 6.135, 19.47], [0.132, 4.257, 18.618], [4.831, 7.266, 22.161], [3.083, 4.601, 23.267], [6.525, 1.753, 18.092], [1.333, 5.897, 23.636], [5.891, 10.441, 15.272], [6.52, 5.711, 19.516], [7.99, 3.394, 16.506], [6.5, 2.038, 13.988], [1.026, 8.508, 17.543], [3.004, 4.706, 18.038], [8.333, 3.458, 23.692], [10.065, 7.238, 18.15], [10.079, 5.849, 21.68], [4.869, 1.81, 20.059], [8.332, 2.015, 22.167], [4.59, 9.91, 19.276], [1.331, 3.455, 23.695], [3.074, 0.6, 21.681], [2.953, 7.761, 18.029], [3.082, 5.85, 21.681], [10.078, 0.599, 21.682], [2.947, 0.603, 19.598], [4.832, 8.706, 23.688], [6.579, 0.6, 21.681], [6.847, 1.658, 16.004], [6.588, 9.387, 17.905], [1.329, 0.647, 23.639], [6.584, 5.85, 21.677], [6.585, 3.128, 21.878], [3.08, 9.853, 23.265], [9.042, 5.895, 15.779], [1.455, 8.462, 14.403], [8.813, 3.103, 18.432], [8.254, 9.807, 19.866], [1.47, 9.827, 19.091], [6.048, 4.583, 17.77], [1.837, 3.442, 14.341], [5.212, 6.078, 12.7], [7.346, 5.226, 16.407], [8.123, 2.162, 11.566], [3.409, 8.69, 12.391], [0.84, 4.532, 15.737], [6.254, 5.391, 15.024], [3.082, 7.478, 13.865], [8.57, 0.644, 15.801], [3.734, 1.044, 14.297], [3.566, 10.403, 16.744], [5.447, 0.603, 13.535], [10.394, 0.933, 15.888], [4.788, 7.429, 15.98], [0.973, 9.806, 15.827], [4.384, 6.249, 14.468]]}, "structure_after_r2SCAN": {"cell_angstrom": [10.5, 10.5, 29.0], "elements": "O O O O O O O O O O Si O O Si O Si O Si Si Si O O Si O Si Si O O O O O O O O O Si Si Si Si O O O O Si Si Si Si O O O O O O Si O Si Si Si O Si Si O O O Si O O O O O O O Hf O O Hf O O O Hf Hf O Hf O Hf Hf Hf Hf O Hf O O Hf O O O Hf Hf Hf O O O O O O O O O O O O Hf Hf O Hf Hf O O O Hf O O Hf O O O O O Hf O O O O O O Hf O O Hf O O O O Hf O Mg Mg O O O Mg O Nb O Mg O O O O O O Nb Nb O O Nb", "tags": "0000001010011001100101110011100000010111111100110101001010111010101111111112112222111122112121221122222111122212112212111111212121221221221122221111111111111111111111", "positions_angstrom": [[5.554, 1.892, 6.282], [6.562, 4.452, 5.773], [10.26, 9.547, 7.719], [0.335, 1.472, 8.838], [4.855, 10.169, 7.646], [3.696, 0.195, 5.305], [9.872, 4.123, 11.802], [0.95, 10.071, 5.392], [1.634, 9.435, 12.7], [6.982, 8.707, 7.747], [5.445, 3.518, 6.576], [2.162, 2.19, 15.761], [4.762, 2.327, 16.216], [2.313, 3.588, 6.209], [0.058, 5.784, 7.984], [3.426, 7.409, 9.616], [1.79, 4.843, 12.32], [0.138, 5.9, 6.37], [1.889, 1.726, 8.441], [3.55, 1.326, 15.767], [4.656, 7.613, 8.551], [2.025, 7.094, 8.841], [0.068, 5.927, 15.157], [8.089, 3.915, 9.737], [2.177, 0.62, 5.765], [10.296, 10.442, 9.047], [4.592, 1.072, 11.708], [1.9, 1.373, 11.79], [9.974, 0.363, 12.179], [8.821, 9.131, 5.688], [3.919, 3.954, 6.118], [5.776, 3.847, 8.166], [0.394, 7.495, 6.02], [2.238, 0.575, 7.374], [6.264, 9.827, 5.506], [6.471, 8.979, 11.504], [7.304, 8.705, 6.133], [3.318, 1.808, 11.091], [0.936, 5.997, 9.302], [0.88, 7.216, 15.707], [8.845, 0.154, 9.798], [6.168, 5.61, 10.1], [3.382, 8.689, 10.508], [2.758, 4.732, 10.961], [7.601, 5.665, 6.216], [6.919, 4.729, 8.97], [8.622, 0.632, 11.346], [5.329, 9.168, 12.659], [7.612, 5.646, 7.838], [3.58, 6.055, 10.582], [9.173, 5.46, 5.769], [10.483, 6.167, 13.5], [2.057, 3.175, 7.757], [10.387, 9.056, 6.176], [0.808, 9.881, 10.198], [5.102, 0.3, 6.162], [6.46, 5.991, 11.654], [5.566, 8.991, 8.512], [1.653, 4.603, 9.777], [0.989, 10.496, 11.71], [8.374, 3.73, 11.327], [7.103, 7.134, 5.679], [7.131, 7.501, 11.615], [1.957, 2.213, 5.343], [0.262, 5.441, 12.072], [1.336, 4.87, 5.859], [6.025, 9.374, 10.017], [7.451, 4.791, 12.15], [3.599, 3.409, 11.273], [0.192, 6.403, 10.744], [3.048, 1.562, 9.534], [7.435, 10.221, 12.021], [4.738, 3.2, 18.282], [0.133, 2.042, 14.362], [8.221, 7.193, 19.862], [1.299, 7.352, 21.961], [7.171, 6.82, 17.537], [8.198, 4.738, 19.23], [8.298, 5.986, 23.437], [10.049, 4.687, 23.066], [4.801, 2.103, 21.964], [4.801, 5.984, 23.433], [1.507, 3.512, 17.306], [8.531, 1.908, 19.732], [8.268, 8.5, 18.246], [9.922, 5.9, 19.41], [6.547, 9.936, 23.063], [6.552, 4.69, 23.064], [10.411, 1.907, 17.455], [6.421, 0.406, 19.34], [6.547, 8.463, 21.671], [1.171, 1.771, 19.929], [1.298, 2.101, 21.965], [2.938, 2.208, 18.138], [1.298, 8.792, 23.486], [8.297, 0.734, 23.441], [4.621, 8.871, 17.254], [10.036, 0.602, 19.341], [10.047, 9.938, 23.064], [3.05, 3.213, 21.68], [10.049, 3.213, 21.678], [8.296, 8.793, 23.483], [4.802, 3.543, 23.49], [4.922, 7.217, 19.683], [9.748, 9.8, 17.658], [1.321, 6.759, 19.842], [4.757, 4.656, 19.707], [4.795, 0.734, 23.436], [10.049, 8.463, 21.674], [3.049, 8.464, 21.674], [3.416, 4.744, 14.648], [8.298, 7.351, 21.959], [3.204, 6.203, 19.273], [0.101, 4.342, 18.406], [4.798, 7.352, 21.959], [3.05, 4.687, 23.066], [6.506, 1.826, 17.934], [1.3, 5.982, 23.434], [5.882, 10.464, 15.18], [6.48, 5.78, 19.317], [7.972, 3.451, 16.34], [6.478, 2.06, 13.862], [0.987, 8.567, 17.398], [2.957, 4.756, 17.872], [8.3, 3.544, 23.491], [10.014, 7.314, 17.98], [10.046, 5.934, 21.478], [4.833, 1.873, 19.869], [8.299, 2.101, 21.966], [4.55, 9.966, 19.129], [1.298, 3.541, 23.494], [3.041, 0.685, 21.48], [2.904, 7.83, 17.882], [3.049, 5.936, 21.48], [10.044, 0.685, 21.481], [2.907, 0.66, 19.408], [4.798, 8.792, 23.487], [6.546, 0.686, 21.48], [6.837, 1.722, 15.854], [6.552, 9.469, 17.751], [1.296, 0.733, 23.438], [6.55, 5.936, 21.476], [6.552, 3.214, 21.677], [3.047, 9.939, 23.064], [9.044, 5.947, 15.662], [1.445, 8.441, 14.3], [8.81, 3.18, 18.238], [8.228, 9.884, 19.695], [1.414, 9.896, 18.946], [6.002, 4.644, 17.579], [1.824, 3.449, 14.174], [5.191, 6.105, 12.63], [7.338, 5.284, 16.259], [8.155, 2.155, 11.568], [3.432, 8.682, 12.339], [0.81, 4.533, 15.56], [6.265, 5.407, 14.859], [3.07, 7.459, 13.789], [8.526, 0.67, 15.63], [3.721, 1.003, 14.164], [3.508, 10.416, 16.608], [5.452, 0.591, 13.436], [10.352, 0.951, 15.723], [4.77, 7.402, 15.921], [0.924, 9.82, 15.668], [4.369, 6.238, 14.405]]}, "run_times": ["melt and quench of 2 cells with the learned potential PET-MAD, 64 runs (166 atoms): 3,460 to 5,289 s each on 4 vCPUs (AMD EPYC).", "r²SCAN relaxation, 128 runs (166 atoms): 103 to 1,461 s each on 16 vCPUs (AMD EPYC, Intel Xeon).", "HSE06 single point, 4 runs (166 atoms): 423 to 511 s each on 16 vCPUs (AMD EPYC)."]}